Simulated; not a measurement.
{"formula": "Rb6Sn5I6F10", "space_group": "C2/m", "property": "orbital make-up of the electronic states", "method": {"name": "r²SCAN+rVV10, with Löwdin's projections of the states", "program": "our DFT code", "known_error": "In our tests on 61 crystals, our DFT code and VASP agreed within 0.05 eV on a centre and 1 point on a share nine times in ten, but another choice of orbitals often changes a share by 10 to 60% of itself, and typically moves a centre by 0.1 eV, or by 0.3 for an early metal's d and 0.7 for a metal's p."}, "notes": ["Our DFT code projects the states on free atoms' orbitals, made orthogonal by Löwdin's method, and our own script averages over energy, so counts and shares are approximate.", "A shell's centre is the mean energy of the middle 80% of its filled states, over all its element's atoms, and its marks are the means around their 10% and 90% points. Its count includes its share of the bonds, so a formally empty shell has one too.", "What a shell has below the lowest energy that is counted, as in the 2s bands of N, O and F, is left out, so its count can be short.", "Energies are from the valence-band top, and states are counted down to −12 eV, or −17 for Rb 4p and Sn 5s. A shell may have gaps between its marks, so its centre is a mean and needn't be a level. Weight in a distant band can pull a mark far out, and the centre too.", "The shares of the highest filled and the lowest empty state are means over any states that are degenerate with them. Those within 0.3 eV can differ, since a flatter band nearby can outweigh that state.", "The rest of the states lies in shells that aren't named, such as most elements' outer s, or in no orbital, as between the atoms. Most metals' empty p shells aren't projected on, so their neighbours' counts and shares take in part of that weight.", "These states are calculated without spin–orbit coupling, which would split I 5p, Rb 4p and Sn 5p.", "The remaining notes are on the crystal's structure and ground state.", "The gap of a halide in r²SCAN+rVV10 is typically 25 to 35% too narrow, by our tests.", "With spin–orbit coupling a gap in r²SCAN+rVV10 is usually too narrow, so it needn't be nearer the real one than the gap without."], "caution": "The crystal's structure or ground state is in some doubt; see the notes after the results.", "structure": {"cell": {"a": 20.319, "b": 6.372, "c": 12.493, "beta": 108.79}, "sites": [["Rb", "4i", 0.1089, 0, 0.5678], ["Rb", "4i", 0.2404, 0, 0.3624], ["Rb", "4i", 0.3921, 0, 0.1793], ["Sn", "2a", 0, 0, 0], ["Sn", "4i", 0.2592, 0, 0.8528], ["Sn", "4i", 0.3913, 0, 0.6596], ["I", "2b", 0, 0.5, 0], ["I", "2d", 0, 0.5, 0.5], ["I", "4i", 0.0116, 0, 0.2575], ["I", "4i", 0.1609, 0, 0.0422], ["F", "4i", 0.2958, 0, 0.7093], ["F", "8j", 0.1648, 0.2829, 0.4555], ["F", "8j", 0.1908, 0.2194, 0.757]], "relaxed_in": "r²SCAN+rVV10", "starting_structure": "a calculated one from the Materials Cloud three-dimensional crystals database, as copied in the data set Massive Atomic Diversity"}, "values": {"filled_shells": {"Rb 4p": {"electrons_per_atom": 6.0, "centre_eV": -10.26, "lower_mark_eV": -10.6, "upper_mark_eV": -10.0}, "Sn 5s": {"electrons_per_atom": 1.7, "centre_eV": -4.66, "lower_mark_eV": -8.2, "upper_mark_eV": -0.7}, "Sn 5p": {"electrons_per_atom": 1.1, "centre_eV": -3.56, "lower_mark_eV": -5.7, "upper_mark_eV": -1.3}, "I 5p": {"electrons_per_atom": 5.4, "centre_eV": -1.9, "lower_mark_eV": -3.3, "upper_mark_eV": -0.9}, "F 2p": {"electrons_per_atom": 5.7, "centre_eV": -4.74, "lower_mark_eV": -6.6, "upper_mark_eV": -3.8}}, "shares_within_0.3_eV_of_the_valence_band_top_percent": {"I 5p": 63, "Sn 5s": 29, "Sn 5p": 4, "F 2p": 2, "the rest": 2}, "shares_within_0.3_eV_of_the_conduction_band_bottom_percent": {"Sn 5p": 78, "I 5p": 10, "Sn 5s": 1, "the rest": 11}, "shares_of_the_highest_filled_state_percent": {"I 5p": 65, "Sn 5s": 30, "F 2p": 2, "Sn 5p": 1, "the rest": 2}, "shares_of_the_lowest_empty_state_percent": {"Sn 5p": 81, "I 5p": 6, "Sn 5s": 1, "F 2p": 1, "the rest": 11}}, "ground_state": {"method": "r²SCAN+rVV10", "program": "our DFT code", "energy_above_hull_meV_per_atom": 0, "magnetic_order": "none"}, "notes_on_the_results": {"notes": ["The highest energy at which Rb 4p holds most of the states is −10.02 eV, and the next band begins 1.75 eV above that.", "The remaining notes are on the crystal's structure and ground state.", "The ground state's band edges weren't searched for again with spin–orbit coupling, so its gap with that may be too wide."]}, "run_times": {"this_property": ["Our DFT code, r²SCAN+rVV10 single point with density of states (27 atoms, 48 k-points, 405-point k-mesh for the density of states): 2.5 min on 16 vCPUs (AMD EPYC)."]}}